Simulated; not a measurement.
{"material": "amorphous Si₆₇B₂₈P₅ oxide", "nominal_atomic_percent": {"B": 9.71, "O": 65.34, "P": 1.73, "Si": 23.22}, "how_its_cells_were_made": "The learned potential PET-MAD-S 1.6 cooled 6 melts of about 102 atoms (starting temperature 4300 to 4500 K) at 120 K/ps, with its pressure corrected to DFT's, to 45% of their starting temperature, and then to 300 K in a few ps. VASP, in r²SCAN+rVV10 without spin, then relaxed each glass's atoms and volume at 0 K. Springs kept the hot anions from pairing. So fast a quench leaves more disorder than a real glass has, and the composition may really crystallise or unmix.", "caution": "Some of these results are doubtful; see the notes after them.", "cells": 6, "density": {"method": "The volume that VASP's r²SCAN+rVV10 gave after the learned potential's quench.", "known_error": "It was 4% from the measured density (root mean square) in 45 oxide glasses and dense films.", "g_per_cm3": 2.14}, "thermal_conductivity": {"method": "Calculated by the harmonic theory of Allen and Feldman, in r²SCAN+rVV10 without spin, by our plane-wave PAW DFT code. That relaxed each cell's atoms again at its volume, to 0.003 eV/Å, and found its force constants by perturbation theory, at 500 eV and Γ. They were interpolated to 4×4×4 wavevectors, with the long-ranged forces of the Born charges. A mode's diffusivity sums its couplings to the others by the heat flux, and we gave that sum's delta function a Gaussian's standard deviation of 1.6 to 1.7 meV, which is four spacings of the lower half of the modes. The modes have Bose–Einstein statistics, and the structure is frozen at every temperature. Anharmonicity, the long free paths of sound waves, any electrons' heat and a film's interfaces are left out.", "known_error": "It usually reads low, and it failed its check on films. For about 55 bulk oxide glasses at room temperature, it gave a median 0.8 of the measured value, and 0.65 to 1.1 for eight in ten. About a quarter of those were measured as diffusivities, which we multiplied by our own heat capacities. For 19 oxide and nitride films the median was 0.8 too, but that range was 0.5 to 1.6, and it predicted the changes between one laboratory's films no better than assuming none. In–Zn and In–Ga–Zn oxides read 0.45 to 0.75, and no oxide of Hf or Zr could be checked. Other temperatures are nearly unchecked, and the cold values can be much lower still, as Si₃N₄'s was at 100 K.", "numerical_tests": "In tests on three to fourteen oxide cells each, other k-points, a higher cutoff or HSE06 moved the value at 300 K by under 2%. Twice the atoms moved Al₂O₃'s by 2%, and SiO₂'s by −1 ± 8%. VASP's force constants, with our own sum, agreed within 3% in two cells.", "cautions": ["Some of these results are doubtful; see the notes after them."], "at_300_k_w_per_m_k": 0.791, "its_standard_error_over_the_cells": 0.01, "by_cell_at_300_k_w_per_m_k": {"1": 0.817, "2": 0.772, "3": 0.84, "4": 0.759, "5": 0.801, "6": 0.756}, "thermal_diffusivity_at_300_k_mm2_per_s": 0.485, "by_temperature_w_per_m_k": {"100 K": 0.401, "150 K": 0.547, "200 K": 0.653, "250 K": 0.731, "300 K": 0.791, "400 K": 0.876, "500 K": 0.931, "600 K": 0.968}, "notes_on_the_results": {"cautions": ["In cell 5, some interpolated modes away from Γ are imaginary, and are left out."]}}, "minimum_thermal_conductivity": {"method": "Cahill and Pohl's formula, for comparison, with the speeds of sound from Voigt's averages of VASP's r²SCAN+rVV10 elastic constants. For those a learned potential proposed how the ions follow a strain.", "known_error": "For about 75 oxides and nitrides, the value at 300 K was a median 1.0 times the measured one, and 0.7 to 1.6 for eight in ten. Such cells' Young's moduli average about a fifth under the measured ones, so the speeds are probably a tenth low.", "longitudinal_and_transverse_speeds_km_per_s": [5.11, 3.03], "at_300_k_w_per_m_k": 0.94, "at_high_temperature_w_per_m_k": 1.0}, "thermodynamics": {"method": "Our harmonic sums over the same r²SCAN+rVV10 modes of our DFT code, at constant volume.", "known_error": "They weren't checked against measurements. They leave out anharmonicity, expansion, the glass transition and the configurational entropy.", "heat_capacity_j_per_g_k": {"100 K": 0.278, "150 K": 0.427, "200 K": 0.556, "250 K": 0.667, "300 K": 0.762, "400 K": 0.912, "500 K": 1.02, "600 K": 1.09}, "vibrational_entropy_at_300_k_j_per_k_and_mole_of_atoms": 13.9, "zero_point_energy_mev_per_atom": 111.0}, "vibrations": {"method": "Our sums over the same harmonic r²SCAN+rVV10 modes and Allen–Feldman diffusivities of our DFT code, with the cells pooled. A participation ratio is 1 where all atoms share a mode's energy equally.", "known_error": "They weren't checked against measurements. In four cells of various glasses, VASP's wavenumbers agreed within about 5 cm⁻¹ (root mean square). So small a cell describes the lowest band poorly, and overstates a localised mode's participation ratio.", "columns": ["per cent of the modes", "their mean diffusivity in mm²/s", "per cent of the conductivity at 300 K", "their mean participation ratio at Γ", "per cent of the infrared intensity at Γ, by the Born charges of every cell"], "by_wavenumber_per_cm": {"0 to 100": [7.1, 0.84, 21.4, 0.46, 0.0], "100 to 200": [10.7, 0.69, 25.8, 0.46, 0.1], "200 to 300": [10.3, 0.545, 18.1, 0.45, 0.5], "300 to 400": [11.4, 0.435, 14.3, 0.46, 2.5], "400 to 500": [10.5, 0.327, 8.7, 0.44, 7.5], "500 to 600": [6.2, 0.234, 3.1, 0.34, 3.3], "600 to 700": [6.6, 0.29, 3.2, 0.27, 3.1], "700 to 800": [5.9, 0.331, 2.7, 0.31, 3.7], "800 to 900": [5.3, 0.149, 0.9, 0.21, 3.8], "900 to 1000": [4.6, 0.078, 0.3, 0.12, 9.2], "1000 to 1100": [6.5, 0.136, 0.5, 0.16, 26.2], "1100 to 1200": [6.6, 0.238, 0.7, 0.2, 15.7], "1200 to 1300": [2.8, 0.155, 0.1, 0.1, 6.6], "1300 to 1400": [3.0, 0.188, 0.1, 0.08, 9.6], "1400 to 1500": [2.2, 0.204, 0.1, 0.07, 6.6], "1500 to 1600": [0.3, 0.095, 0.0, 0.04, 1.0], "2000 to 2100": [0.1, 0.011, 0.0, 0.02, 0.4]}}, "dielectric_response": {"method": "Perturbation theory in r²SCAN+rVV10 by our DFT code, on a shifted 2×2×2 mesh, with the ions' part from the harmonic modes at Γ. One soft mode can dominate that part in a cell, so these are medians over every cell.", "known_error": "These weren't themselves checked against measurements. In 356 oxide cells both constants were a median 2% above those of a method in VASP, whose static constant erred by about 25% against measured oxides. That one was 1.6 to 1.8 times too high for five of nine films with much La or Zr, and only 0.4 to 0.6 of the four highest measured constants, those of Nb₂O₅, SrTa₂O₆, LaLuO₃ and a bismuth borate.", "electronic_dielectric_constant": 2.14, "static_dielectric_constant": 3.75, "mean_born_charges_e": {"B": 2.24, "O": -1.57, "P": 3.42, "Si": 3.24}}, "notes_on_the_results": {"caution": ["In these cells, as last relaxed in r²SCAN+rVV10 by our DFT code, boron has only two neighbours within 2 Å at 2 of 59 sites. The learned potential's fast quench often leaves such atoms, which a real glass needn't have. In r²SCAN+rVV10, cells with them typically have a harmonic mode at 1,800 to 2,100 cm⁻¹, which cells without them lack."]}, "run_times": ["r²SCAN+rVV10 relaxation, perturbation theory with a field and Allen–Feldman sums in our DFT code, 6 runs (98 to 104 atoms): 405 to 545 s each on 16 vCPUs (AMD EPYC)."]}